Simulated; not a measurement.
{"material": "amorphous SiO₂/largely crystalline HfO₂ with an oxide layer of 50% In and 50% Nb", "family": "dipole layers between amorphous silica and largely crystalline hafnia", "design": {"dopant": "Nb", "codopant": "In", "share": 50}, "added_cations_1e14_per_cm2": {"In": 3.63, "Nb": 3.63}, "method": "Learned potentials made this structure. NEP89 quenched the two films, and PET-MAD relaxed them, and then, with every mass set to 25 u, melted the middle of the stack at 5000 K, held it at 3200 K for 4.5 ps, cooled it to 1400 K in 9 ps and then to 100 K, and relaxed it. r²SCAN at 500 eV (PAW, Γ point, dipole correction) then relaxed it for up to 12 steps, towards 0.12 eV/Å. Atoms tagged 0 stayed where the potentials put them, and those tagged 2 moved as one body. The undoped stacks' and crystalline oxides' values were calculated beforehand in the DFT code, with the same PAW files. A threshold shift is the vacuum step of a blank, which is the same stack with a layer of HfO₂, less this stack's.", "check_against_measurements": "This method missed its check: for six elements, differences between mean shifts were 0.32 V off, where 0.25 was allowed and predicting no change gives 0.44. That supports a large change's direction, and not its size. The other quantities are unchecked. No measured shift was compared for In. No measured shift was compared for Nb.", "limits": "There is no silicon channel, gate metal or fixed charge, and the layer was put at the interface by hand. The potentials have no explicit long-range electrostatics. PET-MAD's energies favour large dipoles more than r²SCAN's do, so it probably exaggerates differences between layers. The slab's free faces can set its gap. The melt's height is fixed by an assumed volume for each oxide, which the added thickness mostly repeats.", "note": "This is one small glass. Its step scatters from glass to glass by 0.6 to 1.2 V, depending on the layer, so only the mean of many is a prediction. A state's shares are as the DFT code divides it among the atoms, and another division would give other shares.", "zero_of_the_shifts": "The blank only adds HfO₂ to HfO₂, which should shift nothing, yet its vacuum step lies 0.26 ± 0.05 V from that of the stack with no layer, for an unknown cause. So the zero of these shifts is unsure by about that much, and those from the blank were mostly more negative than the measured ones. This layer's mean shift is negative from the blank and positive from the stack with no layer, so the calculation doesn't show which way it moves a threshold.", "threshold_shift_of_all_cells_V": {"mean": -0.036, "standard_error": 0.068, "cells": 126, "mean_from_the_stack_with_no_layer": 0.229}, "r2SCAN": {"vacuum_step_hafnia_less_silica_eV": -0.607, "slab_gap_eV": 2.642, "highest_filled_state_shares": {"O": 0.95, "Si": 0.0, "Hf": 0.04, "In": 0.0, "Nb": 0.0}, "lowest_empty_state_shares": {"O": 0.43, "Si": 0.0, "Hf": 0.06, "In": 0.33, "Nb": 0.18}, "threshold_shift_V": -1.222, "largest_force_left_eV_per_angstrom": 0.115, "dopants": {"In": {"effective_coordination_number": 4.4, "oxygen_bond_angstrom": 2.103, "share_of_its_oxygens_on_Si": 0.32, "share_of_its_oxygens_on_Hf": 0.63}, "Nb": {"effective_coordination_number": 4.52, "oxygen_bond_angstrom": 1.912, "share_of_its_oxygens_on_Si": 0.12, "share_of_its_oxygens_on_Hf": 0.5}}, "Si_O_Si_bridges": 43, "oxygens_on_one_Si": 10, "O_O_bonds": 0}, "structure_from_the_learned_potentials": {"cell_angstrom": [10.5, 10.5, 29.0], "elements": "O O Si O O Si O O O O Si Si O Si O O Si Si Si O Si O O O Si Si O O O O Si Si O O O O Si O O O O O Si O Si Si O Si O O O O Si O O O O O O O O Si O Si Si Si O O Si O O O O O Hf O O O O O O Hf Hf Hf Hf O Hf Hf O O O O O O O Hf O Hf O O O O O O Hf O Hf Hf O O Hf O Hf O O O O O Hf Hf Hf O O Hf O O O Hf O O O Hf Hf O O Hf O O O O Hf Hf O O O O O In Nb O Nb In Nb O O O O O O O O In In O O O O Nb", "tags": "100111001101111001110010100101000110100000010100001100010110011111110101211221212111122111112222212112211222112221221111111122221112212212112222111111111111111111111111", "positions_angstrom": [[1.498, 3.292, 13.809], [4.109, 6.675, 7.18], [1.584, 4.051, 7.703], [9.763, 1.274, 15.074], [6.683, 5.794, 10.945], [2.412, 4.298, 12.959], [2.352, 7.379, 5.427], [8.678, 5.124, 7.32], [3.441, 1.853, 9.942], [8.802, 3.299, 9.396], [1.629, 8.667, 6.147], [7.986, 5.619, 11.88], [0.901, 8.072, 12.249], [1.557, 8.515, 9.351], [3.991, 9.183, 12.354], [1.655, 8.47, 7.774], [7.398, 9.168, 8.236], [9.812, 10.125, 15.12], [7.914, 10.278, 11.152], [1.838, 5.184, 11.741], [3.836, 0.393, 6.005], [2.869, 3.189, 7.235], [3.044, 8.649, 17.752], [0.127, 3.354, 7.539], [2.456, 5.612, 10.288], [7.943, 5.652, 5.956], [7.91, 9.407, 5.136], [7.984, 1.41, 11.166], [6.96, 10.434, 7.316], [2.248, 7.163, 9.917], [5.672, 6.67, 7.6], [6.789, 10.482, 5.695], [5.194, 10.15, 5.455], [2.34, 9.943, 9.624], [8.353, 9.519, 14.9], [5.534, 3.272, 6.361], [10.021, 8.155, 11.422], [0.074, 8.82, 5.659], [6.182, 8.06, 8.295], [6.534, 6.389, 6.268], [7.602, 4.289, 5.084], [2.514, 9.981, 5.753], [3.943, 3.288, 6.006], [4.87, 10.194, 9.971], [9.007, 8.393, 5.862], [5.044, 10.113, 11.596], [3.984, 0.674, 7.61], [2.973, 6.073, 6.174], [8.116, 2.613, 6.987], [3.692, 1.853, 5.251], [10.383, 2.288, 11.394], [1.832, 4.526, 9.259], [9.042, 3.619, 7.835], [3.614, 4.779, 5.352], [7.008, 1.477, 5.051], [4.064, 5.499, 10.437], [8.846, 6.849, 5.309], [0.336, 9.978, 13.886], [8.501, 4.081, 11.792], [8.65, 8.45, 7.46], [5.913, 5.393, 8.568], [3.612, 0.392, 9.192], [6.578, 9.778, 11.922], [8.929, 2.753, 10.926], [4.352, 2.477, 11.128], [5.557, 5.014, 10.102], [0.028, 8.461, 9.886], [5.517, 3.409, 10.478], [7.038, 2.917, 5.821], [7.838, 9.729, 9.644], [1.665, 5.462, 6.925], [3.723, 3.088, 15.597], [0.497, 6.103, 23.943], [5.568, 1.439, 14.732], [0.263, 5.432, 18.72], [8.137, 7.844, 21.934], [5.417, 0.849, 22.129], [7.039, 6.69, 16.385], [8.182, 2.593, 23.888], [9.754, 0.688, 18.38], [0.492, 2.603, 23.948], [4.416, 0.878, 19.53], [10.128, 9.107, 18.572], [5.868, 2.353, 16.431], [8.135, 4.1, 19.833], [0.49, 9.606, 23.949], [6.889, 4.344, 23.516], [2.906, 7.975, 19.784], [9.39, 6.418, 15.126], [6.297, 4.392, 16.208], [9.504, 5.771, 20.21], [7.619, 1.735, 17.202], [8.137, 4.342, 21.93], [8.182, 9.59, 23.894], [5.416, 4.349, 22.126], [1.639, 7.854, 23.52], [0.167, 0.851, 22.132], [0.882, 1.881, 19.028], [2.887, 7.86, 21.933], [8.15, 8.62, 18.265], [6.417, 10.379, 19.65], [8.137, 0.841, 21.936], [5.416, 7.852, 22.128], [2.02, 6.18, 19.299], [3.712, 1.597, 14.148], [0.165, 7.854, 22.133], [4.301, 2.6, 22.415], [6.888, 7.845, 23.519], [4.146, 9.485, 20.335], [1.519, 5.337, 16.528], [1.637, 0.854, 23.523], [8.186, 6.088, 23.889], [9.552, 2.598, 22.417], [1.429, 3.775, 19.437], [5.74, 2.597, 23.943], [2.933, 9.605, 23.893], [9.154, 9.487, 11.828], [10.411, 7.168, 17.816], [3.273, 4.52, 19.806], [2.16, 9.262, 13.25], [9.382, 2.515, 16.67], [9.559, 2.507, 20.277], [2.478, 0.849, 19.048], [8.109, 0.929, 19.737], [2.888, 4.352, 21.93], [2.938, 6.104, 23.884], [2.935, 2.607, 23.892], [9.554, 6.098, 22.417], [9.089, 6.791, 11.57], [4.211, 6.199, 20.372], [9.242, 4.128, 18.054], [9.55, 9.601, 22.42], [6.886, 0.844, 23.52], [6.956, 2.542, 19.857], [5.744, 6.098, 23.94], [4.305, 6.101, 22.411], [4.175, 2.738, 20.291], [0.166, 4.349, 22.132], [1.167, 8.84, 19.736], [9.099, 9.616, 20.338], [1.642, 4.352, 23.518], [4.3, 9.601, 22.418], [5.739, 9.597, 23.946], [2.888, 0.858, 21.936], [6.696, 5.203, 19.0], [2.294, 0.768, 12.854], [8.757, 3.741, 15.211], [0.399, 1.627, 13.218], [3.686, 8.696, 16.078], [4.205, 6.599, 16.195], [7.886, 5.363, 15.156], [6.991, 8.416, 20.021], [3.212, 4.93, 15.957], [7.372, 5.73, 13.399], [4.111, 4.689, 17.856], [3.187, 10.315, 15.055], [4.852, 1.22, 12.081], [5.608, 7.568, 18.566], [2.246, 7.93, 14.861], [5.43, 9.118, 15.996], [0.783, 2.453, 17.183], [7.352, 8.757, 16.435], [0.566, 7.268, 15.87], [3.616, 3.279, 12.372], [3.108, 5.268, 14.068], [10.484, 9.361, 16.414], [4.834, 1.35, 17.696], [5.705, 5.958, 17.666]]}, "structure_after_r2SCAN": {"cell_angstrom": [10.5, 10.5, 29.0], "elements": "O O Si O O Si O O O O Si Si O Si O O Si Si Si O Si O O O Si Si O O O O Si Si O O O O Si O O O O O Si O Si Si O Si O O O O Si O O O O O O O O Si O Si Si Si O O Si O O O O O Hf O O O O O O Hf Hf Hf Hf O Hf Hf O O O O O O O Hf O Hf O O O O O O Hf O Hf Hf O O Hf O Hf O O O O O Hf Hf Hf O O Hf O O O Hf O O O Hf Hf O O Hf O O O O Hf Hf O O O O O In Nb O Nb In Nb O O O O O O O O In In O O O O Nb", "tags": "100111001101111001110010100101000110100000010100001100010110011111110101211221212111122111112222212112211222112221221111111122221112212212112222111111111111111111111111", "positions_angstrom": [[1.867, 3.432, 13.863], [4.109, 6.675, 7.18], [1.584, 4.051, 7.703], [10.063, 1.718, 15.063], [6.759, 5.883, 10.921], [2.66, 4.51, 12.954], [2.352, 7.379, 5.427], [8.678, 5.124, 7.32], [3.542, 1.923, 9.945], [8.797, 3.36, 9.395], [1.629, 8.667, 6.147], [8.069, 5.723, 11.861], [0.993, 8.248, 12.296], [1.628, 8.555, 9.352], [4.074, 9.324, 12.385], [1.655, 8.47, 7.774], [7.398, 9.168, 8.236], [9.989, 10.569, 15.137], [7.99, 10.326, 11.141], [1.916, 5.248, 11.735], [3.836, 0.393, 6.005], [2.869, 3.189, 7.235], [3.306, 9.072, 17.717], [0.127, 3.354, 7.539], [2.519, 5.644, 10.265], [7.943, 5.652, 5.956], [7.91, 9.407, 5.136], [8.108, 1.456, 11.146], [6.96, 10.434, 7.316], [2.326, 7.199, 9.9], [5.672, 6.67, 7.6], [6.789, 10.482, 5.695], [5.194, 10.15, 5.455], [2.413, 9.981, 9.624], [8.49, 10.058, 15.014], [5.534, 3.272, 6.361], [10.121, 8.234, 11.445], [0.074, 8.82, 5.659], [6.182, 8.06, 8.295], [6.534, 6.389, 6.268], [7.602, 4.289, 5.084], [2.514, 9.981, 5.753], [3.943, 3.288, 6.006], [4.944, 10.261, 9.981], [9.007, 8.393, 5.862], [5.138, 10.227, 11.613], [3.984, 0.674, 7.61], [2.973, 6.073, 6.174], [8.116, 2.613, 6.987], [3.692, 1.853, 5.251], [10.475, 2.486, 11.346], [1.871, 4.554, 9.252], [9.042, 3.619, 7.835], [3.614, 4.779, 5.352], [7.008, 1.477, 5.051], [4.125, 5.52, 10.443], [8.846, 6.849, 5.309], [0.417, 10.29, 13.84], [8.525, 4.164, 11.797], [8.65, 8.45, 7.46], [5.913, 5.393, 8.568], [3.678, 0.446, 9.21], [6.661, 9.854, 11.936], [8.978, 2.846, 10.926], [4.48, 2.557, 11.118], [5.632, 5.062, 10.114], [0.113, 8.517, 9.905], [5.656, 3.46, 10.451], [7.038, 2.917, 5.821], [7.858, 9.744, 9.638], [1.665, 5.462, 6.925], [3.942, 3.542, 15.671], [0.808, 6.663, 23.939], [5.661, 1.91, 14.654], [0.566, 5.936, 18.732], [8.448, 8.404, 21.93], [5.728, 1.409, 22.126], [7.31, 7.176, 16.36], [8.493, 3.153, 23.885], [10.014, 1.224, 18.349], [0.803, 3.163, 23.944], [4.74, 1.434, 19.531], [10.397, 9.618, 18.565], [6.107, 2.81, 16.338], [8.434, 4.634, 19.824], [0.801, 10.166, 23.946], [7.2, 4.904, 23.512], [3.184, 8.521, 19.776], [9.575, 6.943, 14.994], [6.564, 4.862, 16.211], [9.814, 6.299, 20.204], [7.873, 2.199, 17.021], [8.448, 4.902, 21.927], [8.493, 10.149, 23.891], [5.728, 4.909, 22.122], [1.95, 8.414, 23.516], [0.478, 1.411, 22.128], [1.193, 2.396, 18.995], [3.198, 8.42, 21.93], [8.428, 9.07, 18.325], [6.735, 10.913, 19.627], [8.448, 1.401, 21.932], [5.728, 8.412, 22.124], [2.283, 6.712, 19.389], [3.767, 1.955, 14.209], [0.476, 8.414, 22.13], [4.612, 3.16, 22.411], [7.199, 8.404, 23.515], [4.465, 10.016, 20.313], [1.765, 5.806, 16.516], [1.948, 1.414, 23.52], [8.498, 6.648, 23.885], [9.864, 3.158, 22.414], [1.753, 4.285, 19.388], [6.052, 3.157, 23.939], [3.244, 10.165, 23.89], [9.216, 9.536, 11.822], [10.696, 7.666, 17.825], [3.574, 5.064, 19.812], [2.245, 9.529, 13.224], [9.669, 2.984, 16.656], [9.872, 3.046, 20.282], [2.808, 1.398, 19.043], [8.438, 1.454, 19.783], [3.199, 4.912, 21.926], [3.249, 6.664, 23.88], [3.246, 3.167, 23.888], [9.866, 6.658, 22.413], [9.217, 6.845, 11.536], [4.543, 6.747, 20.348], [9.551, 4.601, 18.062], [9.862, 10.161, 22.417], [7.197, 1.404, 23.517], [7.273, 3.073, 19.776], [6.055, 6.658, 23.936], [4.616, 6.661, 22.408], [4.501, 3.297, 20.287], [0.478, 4.909, 22.128], [1.466, 9.407, 19.7], [9.446, 10.178, 20.34], [1.953, 4.911, 23.514], [4.611, 10.161, 22.415], [6.05, 10.157, 23.943], [3.199, 1.418, 21.933], [7.013, 5.775, 19.002], [2.454, 1.028, 12.793], [9.095, 4.272, 15.227], [0.588, 1.913, 13.157], [3.908, 9.066, 16.03], [4.48, 7.032, 16.075], [8.119, 5.827, 15.127], [7.168, 8.922, 20.012], [3.446, 5.38, 15.92], [7.492, 5.95, 13.372], [4.366, 5.231, 17.843], [3.292, 10.676, 15.047], [4.992, 1.329, 12.062], [5.87, 8.102, 18.434], [2.432, 8.278, 14.848], [5.616, 9.604, 15.896], [1.091, 2.917, 17.149], [7.488, 9.274, 16.552], [0.728, 7.718, 15.854], [3.834, 3.47, 12.344], [3.313, 5.568, 13.991], [10.716, 9.84, 16.415], [5.151, 1.857, 17.689], [5.986, 6.427, 17.641]]}, "run_times": ["melt and quench of 2 cells with the learned potential PET-MAD, 64 runs (168 atoms): 4,223 to 6,777 s each on 4 vCPUs (AMD EPYC).", "r²SCAN relaxation, 127 runs (168 atoms): 143 to 1,041 s each on 16 vCPUs (AMD EPYC, Intel Xeon).", "HSE06 single point, 4 runs (168 atoms): 606 to 761 s each on 16 vCPUs (AMD EPYC, Intel Xeon)."]}